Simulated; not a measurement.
{"formula": "Ca2Rh3ZnAs4", "space_group": "P-4m2", "property": "orbital make-up of the electronic states", "method": {"name": "r²SCAN, with Löwdin's projections of the states", "program": "our DFT code", "known_error": "In our tests on 61 crystals, our DFT code and VASP agreed within 0.05 eV on a centre and 1 point on a share nine times in ten, but another choice of orbitals often changes a share by 10 to 60% of itself, and typically moves a centre by 0.1 eV, or by 0.3 for an early metal's d and 0.7 for a metal's p."}, "notes": ["Our DFT code projects the states on free atoms' orbitals, made orthogonal by Löwdin's method, and our own script averages over energy, so counts and shares are approximate.", "A shell's centre is the mean energy of the middle 80% of its filled states, over all its element's atoms, and its marks are the means around their 10% and 90% points. Its count includes its share of the bonds, so a formally empty shell has one too.", "In our tests against measurement (in arXiv:1505.05245 and arXiv:2007.11150), r²SCAN put the d states of Zn and Cd 1.6 to 3.2 eV too high.", "Energies are from the Fermi level, and states are counted down to −12 eV, or −17 for Zn 3d, As 4s and As 4p. A shell may have gaps between its marks, so its centre is a mean and needn't be a level. Weight in a distant band can pull a mark far out, and the centre too.", "Densities of states are of both spins, and are converged to about 5%, except beside narrow peaks and in dips. Those at the Fermi level are averaged over about 0.1 eV, so beside a steep edge they take in its tail.", "The rest of the states lies in shells that aren't named, such as most elements' outer s, or in no orbital, as between the atoms. Most metals' empty p shells aren't projected on, so their neighbours' counts and shares take in part of that weight.", "The empty d shell of Ca is projected on for the shares, and not for the counts.", "The d shell of Ca is wide enough to take in part of the neighbours' states, so its weight at the Fermi level can be too high."], "structure": {"cell": {"a": 4.263, "c": 10.082}, "sites": [["Ca", "2g", 0, 0.5, 0.256], ["Rh", "1a", 0, 0, 0], ["Rh", "2g", 0, 0.5, 0.6175], ["Zn", "1b", 0.5, 0.5, 0], ["As", "1c", 0.5, 0.5, 0.5], ["As", "1d", 0, 0, 0.5], ["As", "2g", 0, 0.5, 0.8593]], "relaxed_in": "r²SCAN", "starting_structure": "a calculated one from the Alexandria database"}, "values": {"filled_shells": {"Rh 4d": {"electrons_per_atom": 8.5, "centre_eV": -2.72, "lower_mark_eV": -5.2, "upper_mark_eV": -0.8}, "Zn 3d": {"electrons_per_atom": 10.0, "centre_eV": -7.8, "lower_mark_eV": -7.9, "upper_mark_eV": -7.6}, "As 4s": {"electrons_per_atom": 1.7, "centre_eV": -11.77, "lower_mark_eV": -13.0, "upper_mark_eV": -6.4}, "As 4p": {"electrons_per_atom": 3.9, "centre_eV": -4.02, "lower_mark_eV": -6.4, "upper_mark_eV": -0.8}}, "states_at_the_fermi_level_per_eV_per_atom": 0.51, "mean_states_per_eV_per_atom_in_ranges_from_the_fermi_level": {"−1.5 to 0 eV": 0.66, "−0.3 to 0 eV": 0.56, "0 to 0.3 eV": 0.47, "0 to 1.5 eV": 0.33}, "shares_at_the_fermi_level_percent": {"Rh 4d": 47, "As 4p": 29, "Ca 3d": 11, "As 4s": 7, "the rest": 7}, "states_at_the_fermi_level_per_eV_per_atom_of_its_element": {"Ca 3d": 0.27, "Rh 4d": 0.78, "Zn 3d": 0.014, "As 4s": 0.087, "As 4p": 0.36}}, "ground_state": {"method": "r²SCAN", "program": "our DFT code", "energy_above_hull_meV_per_atom": 128, "magnetic_order": "none"}, "notes_on_the_results": {"notes": ["Within 1.5 eV of the Fermi level the density of states, per eV and atom and averaged over about 0.1 eV, is highest (0.83) at the lower end of that range. Within 1.5 eV of the Fermi level it is lowest (0.25) at +0.55 eV."]}, "run_times": {"this_property": ["Our DFT code, r²SCAN single point with density of states, 2 runs (10 atoms, 256 k-points, 1,792-point k-mesh for the density of states): 24 to 63 s each on 16 vCPUs.", "Of these, the runs added for the analysis of the shells (methods run: r²SCAN) used 17 vCPU-minutes.", "Of these, the runs added for the analysis of the Fermi level (methods run: r²SCAN) used 6.4 vCPU-minutes.", "A calculation may also rest on runs that weren't added for it."]}}